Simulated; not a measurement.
{"formula": "Sr2CaS3", "space_group": "Immm", "property": "lattice thermal conductivity", "of": {"temperature_K": 600}, "method": {"name": "the phonons' Boltzmann equation with three-phonon, four-phonon and isotope scattering, and wave-like tunnelling between branches, on forces from r²SCAN+rVV10", "program": "The DFT code, phono3py 4.13 and FourPhonon 1.3, with our own scripts for the force constants", "known_error": "In our test of r²SCAN near 300 K on 44 crystals that are bonded in three dimensions, it lay typically 13% above single crystals' measured values and 50% above polycrystals', and one in ten was off by a factor of 2."}, "notes": ["Sr and Ca are ordered here on sites with like surroundings, over which a real sample may mix them at random. The conductivity is the ordered model's. Scattering by disorder is left out, so the disordered alloy's may be several times lower, above all where it mixes unlike masses.", "The conductivity is a mean over directions, for the perfect lattice as it is at 0 K, whether or not that survives to this temperature.", "The force constants were fitted to the forces in 156 randomly displaced supercells, with Born charges found by perturbation theory with r²SCAN.", "The strongest bonds set the cubic forces' share, which says little of a loosely held atom.", "The carriers' medians are weighted by the heat that each mode carries, and that of the free path needn't be the product of the other two. These medians follow whichever modes still carry the heat, so more scattering can raise them.", "Branches are counted from the lowest at each wavevector.", "The phonons' mesh has 2,210 wavevectors, and a listed mode's share of the heat is that of all its equivalent wavevectors together. The modes nearest Γ also stand for the longer waves that the mesh misses, so their shares, and those of the lowest frequencies, depend on the mesh.", "Tunnelling between branches is in the conductivity, and is left out of the shares of the heat and of the medians.", "An element's sites are numbered in the order in which the structure lists them.", "Wavevectors q are in the reciprocal axes of the conventional cell.", "The remaining notes are on the crystal's structure and ground state.", "The gap in r²SCAN+rVV10 is typically 20 to 30% too narrow, by our tests."], "caution": "The crystal's structure or ground state is in some doubt; see the notes after the results.", "structure": {"cell": {"a": 4.169, "b": 5.921, "c": 12.529}, "sites": [["Sr", "4i", 0, 0, 0.3328], ["Ca", "2a", 0, 0, 0], ["S", "2d", 0.5, 0, 0.5], ["S", "4j", 0.5, 0, 0.1589]], "relaxed_in": "r²SCAN+rVV10", "starting_structure": "a calculated one from the Alexandria database"}, "values": {"conductivity_W_per_m_K": 4.3, "conductivity_by_axis_W_per_m_K": {"a": 4.6, "b": 4.5, "c": 3.7}, "isotopically_pure_conductivity_W_per_m_K": 4.3, "conductivity_in_100_nm_grains_W_per_m_K": 2.8, "conductivity_by_axis_within_one_100_nm_grain_W_per_m_K": {"a": 3.2, "b": 3.0, "c": 2.3}, "frequency_below_which_heat_is_carried_in_100_nm_grains_cm-1": {"50%": 83, "90%": 158}, "percent_of_heat_by_the_lowest_three_branches_in_100_nm_grains": 70, "lattice_thermal_diffusivity_mm2_per_s": 2.7, "isochoric_heat_capacity_MJ_per_m3_K": 1.58, "heat_carriers": {"median_free_path_nm": 23, "median_speed_km_per_s": 2.8, "median_lifetime_ps": 7.6, "percent_of_heat_capacity_that_carries_half_the_heat": 1.3}, "frequency_below_which_heat_is_carried_cm-1": {"50%": 61, "90%": 139}, "percent_of_heat_by_frequency_cm-1": {"0 to 20": 12, "20 to 40": 23, "40 to 60": 14, "60 to 80": 14, "80 to 100": 12, "100 to 120": 9, "120 to 140": 4, "140 to 160": 4, "160 to 180": 2, "over 180": 4}, "percent_of_heat_by_branch": {"1": 42, "2": 20, "3": 18, "4": 4, "5": 3, "6": 3, "7 to 18": 11}, "modes_that_carry_the_most_heat": [{"branch": 1, "at": "q = (1/17, 0, 0)", "equivalent_wavevectors": 2, "frequency_cm-1": 14, "speed_km_per_s": 3.0, "lifetime_ps": 340, "percent_of_heat": 3.1}, {"branch": 1, "at": "q = (0, 0, 1/5)", "equivalent_wavevectors": 2, "frequency_cm-1": 16, "speed_km_per_s": 3.0, "lifetime_ps": 280, "percent_of_heat": 3.0}, {"branch": 1, "at": "q = (0, 1/13, 0)", "equivalent_wavevectors": 2, "frequency_cm-1": 13, "speed_km_per_s": 2.9, "lifetime_ps": 380, "percent_of_heat": 3.0}, {"branch": 2, "at": "q = (0, 1/13, 0)", "equivalent_wavevectors": 2, "frequency_cm-1": 13, "speed_km_per_s": 2.9, "lifetime_ps": 360, "percent_of_heat": 2.9}, {"branch": 1, "at": "q = (1/17, 1/13, 1/5)", "equivalent_wavevectors": 8, "frequency_cm-1": 25, "speed_km_per_s": 2.9, "lifetime_ps": 97, "percent_of_heat": 2.8}, {"branch": 1, "at": "q = (1/17, 0, 1/5)", "equivalent_wavevectors": 4, "frequency_cm-1": 21, "speed_km_per_s": 2.9, "lifetime_ps": 180, "percent_of_heat": 2.8}, {"branch": 2, "at": "q = (1/17, 0, 1/5)", "equivalent_wavevectors": 4, "frequency_cm-1": 21, "speed_km_per_s": 2.9, "lifetime_ps": 120, "percent_of_heat": 2.0}, {"branch": 3, "at": "q = (0, 1/13, 1/5)", "equivalent_wavevectors": 4, "frequency_cm-1": 37, "speed_km_per_s": 5.3, "lifetime_ps": 31, "percent_of_heat": 1.7}], "heat_capacity_weighted_anharmonic_linewidth_percent_of_frequency": 3.1, "that_linewidth_without_four_phonon_scattering_percent": 1.3, "cubic_forces_at_classical_thermal_displacements_percent_of_harmonic": 23, "four_phonon_percent_of_heat_carrying_phonons_scattering": 13, "tunnelling_percent_of_conductivity": 4}, "ground_state": {"method": "r²SCAN+rVV10", "program": "dft", "energy_above_hull_meV_per_atom": 17, "magnetic_order": "none"}, "notes_on_the_results": {"notes": ["The conductivity would be 21% higher without four-phonon scattering, and unchanged in the relaxation-time approximation.", "Our own correction for the longest sound waves, which phono3py's mesh samples poorly, gives 10% of the conductivity.", "The grains' walls are taken to scatter every phonon. The conductivity in grains includes 0.18 W/(m K) of tunnelling, which was calculated again with the walls' scattering added to the modes' widths. The values by axis within one grain include tunnelling.", "Tunnelling isn't calculated again for the mean values without four-phonon scattering and with one isotope of each element, but is held at 0.18 W/(m K).", "By the fitted force constants, the lowest optical mode at Γ is 111 cm⁻¹, moving the atoms mostly along a, with 94% of its kinetic energy on Sr; and the lowest mode of the waves that double the cell, at the zone-boundary point q = (0, 0, 1), is 69 cm⁻¹, moving the atoms mostly along b, with 80% of its kinetic energy on Sr and 20% on S (20% on S2). A mode can be low because its atoms are heavy, so these shares needn't show which atom is held most loosely.", "A separate calculation of its harmonic spectrum, by frozen waves, found no imaginary mode at its own wavevectors.", "The remaining notes are on the crystal's structure and ground state.", "Another structure of this formula, one from OQMD in space group P-3m1, lies 5 meV per atom below the crystal."]}, "run_times": {"this_property": ["Drawing of randomly displaced supercells: 2 s on 4 vCPUs (Intel Xeon).", "r²SCAN+rVV10 single point, 88 runs: from 4 s (30 atoms, 8 k-points) to 33 s (30 atoms, 32 k-points) on 16 vCPUs, summing to 13 min.", "r²SCAN+rVV10 single point, 72 runs: from 9 s (18 atoms, 18 k-points) to 28 s (24 atoms, 12 k-points) on 4 vCPUs, summing to 21 min.", "r²SCAN DFPT permittivity and Born charges with their ground state (6 atoms, 64 k-points, further k-points of its own for the field's response): 28 s on 4 vCPUs (Intel Xeon).", "phono3py and FourPhonon, phonon Boltzmann transport with three-phonon scattering and randomly sampled four-phonon processes, after a fit of force constants to given forces (6 atoms, 2,210 three-phonon q-points): 5.4 min on 16 vCPUs (AMD EPYC).", "Together these used 6.4 vCPU-hours."]}}